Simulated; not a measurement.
{"formula": "CaCuF4", "space_group": "Pnc2", "property": "band gap", "method": {"name": "HSE06, without phonons or spin–orbit coupling", "program": "dft", "known_error": "In our tests on 44 magnetic insulators of 3d metals, HSE06 missed the measured gap, mostly an edge of absorption, by 0.7 eV on average, and was usually too wide."}, "notes": ["Excitations within a partly filled d shell can absorb light far below this gap.", "Coordinates of k are in the reciprocal axes of the conventional cell.", "The remaining notes are on the crystal's structure and ground state.", "r²SCAN can choose the wrong magnetic order, or give one to a crystal that really has none."], "caution": "The crystal's structure or ground state is in some doubt; see the notes after the results.", "values": {"band_gap_eV": 3.98, "gap_type": "direct", "valence_top_at": "zone-boundary point k = (0.5, 0, 0)", "conduction_bottom_at": "zone-boundary point k = (0.5, 0, 0)", "least_direct_gap_eV": 3.98, "sizes_of_the_largest_moments_within_atomic_spheres_μB": {"Cu": 0.82}}, "structure": {"cell": {"a": 5.184, "b": 5.406, "c": 5.339}, "sites": [["Ca", "2a", 0, 0, 0], ["Cu", "2b", 0.5, 0, 0.4088], ["F", "4c", 0.2027, 0.1772, 0.3481], ["F", "4c", 0.2999, 0.7191, 0.1834]], "relaxed_in": "r²SCAN", "starting_structure": "a calculated one from the Alexandria database"}, "ground_state": {"method": "r²SCAN", "program": "dft", "energy_above_hull_meV_per_atom": 83, "band_gap_eV": 0.85, "magnetic_order": "ferromagnetic", "kind_of_order_is_decided_in_this_method": false}, "notes_on_the_results": {"notes": ["Both edges belong to the minority spin.", "The valence bands are as high at Γ, to within 0.01 eV.", "The remaining notes are on the crystal's structure and ground state.", "The crystal's relaxation moved far from the starting structure.", "The crystal lies 83 meV per atom above another structure of this formula, a measured one (COD 1534090) in space group I4/mcm.", "The magnetic order is undecided, since the lowest states are too close to rank with confidence.", "The gap depends on the order: in r²SCAN and on the same k-points, another state, with opposed spins and no net moment, has a gap that is 0.07 eV wider."]}, "run_times": {"this_property": ["HSE06 single point with band energies (12 atoms, 54 k-points, bands at 6 k-points, spin-polarised): 34 s on 16 vCPUs (AMD EPYC)."]}}